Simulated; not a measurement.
{"formula": "K2CuF4", "space_group": "Cmce", "property": "effective masses", "method": {"name": "r²SCAN without spin–orbit coupling or phonons, as the bare bands' conductivity masses, averaged over each edge's carriers at 300 K", "program": "The DFT code and BoltzTraP2 26.3.1", "known_error": "We have no test on magnets or on bands as narrow as its electrons' and holes', whose masses depend strongly on the functional, and whose real carriers often hop as small polarons."}, "notes": ["A carrier's mass is the harmonic mean over directions.", "The distance to the next band is the least at one k-point, among the states within 0.1 eV of the edge.", "A density-of-states mass is that of one band with both spins which would hold as many carriers.", "The moments are held in their order, which a real crystal may have lost at 300 K. Another order, even of nearly the same energy, can halve or double a heavy mass.", "Values are capped at 50 mₑ. A heavier mass is only rough, and the interpolation's noise can make it far too light.", "Coordinates of k are in the reciprocal axes of the conventional cell.", "The remaining notes are on the crystal's structure and ground state.", "r²SCAN can choose the wrong magnetic order, or give one to a crystal that really has none."], "caution": "Some of these results are doubtful; see the notes after them.", "values": {"electron_mass_mₑ": 6.5, "electron_masses_by_direction_mₑ": {"along c": 4.2, "along b": 4.7, "along a": "over 50"}, "electron_density_of_states_mass_mₑ": 14, "effective_density_of_conduction_states_at_300_K_per_cm3": 1.4e+21, "conduction_bottom_at": "zone-boundary point k = (0, 0, 0.5)", "distance_to_the_next_conduction_band_of_its_spin_eV": 0.0, "distance_to_the_conduction_bottom_of_the_other_spin_eV": 2.72, "hole_mass_mₑ": 4.5, "hole_masses_by_direction_mₑ": {"along b": 3.0, "along c": 3.0, "along a": "over 50"}, "hole_density_of_states_mass_mₑ": 13, "effective_density_of_valence_states_at_300_K_per_cm3": 1.2e+21, "valence_top_at": "near k = (0.83, 0.25, 0.08)", "distance_to_the_next_valence_band_of_its_spin_eV": 0.11, "distance_to_the_valence_top_of_the_other_spin_eV": 0.26}, "structure": {"cell": {"a": 12.695, "b": 5.835, "c": 5.835}, "sites": [["K", "8d", 0.3584, 0, 0], ["Cu", "4a", 0, 0, 0], ["F", "8d", 0.1531, 0, 0], ["F", "8f", 0, 0.2304, 0.2304]], "relaxed_in": "r²SCAN", "starting_structure": "a measured one from the Crystallography Open Database"}, "ground_state": {"method": "r²SCAN", "program": "dft", "energy_above_hull_meV_per_atom": 0, "magnetic_order": "ferromagnetic", "kind_of_order_is_decided_in_this_method": false}, "notes_on_the_results": {"notes": ["Electrons, whose edge lies at the zone-boundary point k = (0, 0, 0.5): 4.20 mₑ along c, 4.73 along b and 90 along a, with a harmonic mean of 6.51. Their density-of-states mass, that of one band with both spins which would hold as many carriers as all their valleys do, is 14.4 mₑ. Two bands of one spin meet at the edge. The other spin's edge lies about 2.72 eV higher.", "Holes, whose edge lies at a point near k = (0.83, 0.25, 0.08): 3.03 mₑ along b, 3.03 along c and over 690 along a, with a harmonic mean of 4.54. Their density-of-states mass, that of one band with both spins which would hold as many carriers as all their valleys do, is 13.3 mₑ. At the edge's own wavevector, the next band of its spin lies 0.52 eV lower. Among the states within 0.1 eV of the edge, that vertical distance falls to about 0.11 eV. The other spin's edge lies about 0.26 eV lower.", "HSE06 puts the conduction bottom near k = (0, 0.52, 0), so the electrons' masses may differ from these.", "HSE06 puts the valence top at zone-boundary point k = (1, 0, 0), so the holes' masses may differ from these.", "The gap of these bands, 1.41 eV, is well under HSE06's, 4.64, but HSE06 can overstate the gaps of such compounds, so either may be the nearer.", "The remaining notes are on the crystal's structure and ground state.", "The magnetic order is undecided, since the lowest states are too close to rank with confidence.", "Without a U, the gap in r²SCAN of a compound with moments on an open d shell can be several times too narrow."]}, "run_times": {"this_property": ["r²SCAN single point with band energies, 7 runs (14 atoms, 200 k-points, spin-polarised): from 9 s (bands at 2 k-points) to 26 s (bands at 288 k-points) on 16 vCPUs (AMD EPYC), summing to 2.1 min.", "BoltzTraP2, band interpolation and Boltzmann transport (14 atoms, 5 bands, 817 irreducible k-points): 22 s on 4 vCPUs (Intel Xeon).", "Together these used 35 vCPU-minutes."]}}